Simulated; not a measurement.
{"formula": "LaMn3Cr4O12", "space_group": "Im-3", "property": "refractive index and optical absorption", "method": {"name": "r²SCAN+U by independent particles, moved to HSE06's gap, without excitons, local fields, phonons or spin–orbit coupling", "program": "dft", "known_error": "We have no test on magnets, and in our tests on 54 other crystals with direct gaps over 1.2 eV, it missed the refractive index measured below the gap by 3% on average."}, "notes": ["In a magnet one shift for all transitions is crude, and those within an ion's own shell, which colour many such crystals, are missing. r²SCAN+U misplaces the f levels of La, so the transitions from or to them are unreliable.", "The onsets share the error of HSE06's gap. In our tests on 44 magnetic insulators of 3d metals, HSE06 missed the measured gap, mostly an edge of absorption, by 0.7 eV on average, and was usually too wide.", "The remaining notes are on the crystal's structure and ground state.", "In our tests on oxides, the gap in r²SCAN with a U missed measured ones by 0.5 eV on average, and was about as often too wide as too narrow.", "r²SCAN+U can choose the wrong magnetic order, or give one to a crystal that really has none."], "structure": {"cell": {"a": 7.409}, "sites": [["La", "2a", 0, 0, 0], ["Mn", "6b", 0, 0.5, 0.5], ["Cr", "8c", 0.25, 0.25, 0.25], ["O", "24g", 0, 0.1772, 0.3098]], "relaxed_in": "r²SCAN+U (U = 1.7 eV on Mn and 1 eV on Cr)", "starting_structure": "a calculated one from the Materials Project"}, "values": {"refractive_index_at_long_wavelengths": 2.3, "electronic_permittivity": 5.27, "refractive_index_at_589_nm": 2.39, "abbe_number": 17, "onset_of_direct_absorption_at_1_per_μm_eV": 3.31, "onset_above_band_gap_eV": 0.0, "onset_of_direct_absorption_at_10_per_μm_eV": 3.57, "direct_absorption_at_589_nm_per_μm": 0, "efficiency_of_an_ideal_solar_cell_0.5_μm_thick_by_direct_absorption_percent": 2.2}, "ground_state": {"method": "r²SCAN+U", "program": "dft", "energy_above_hull_meV_per_atom": 0, "magnetic_order": "antiferromagnetic"}, "notes_on_the_results": {"notes": ["Every transition is moved up by 1.44 eV, which makes the least direct gap 3.31 eV, as in HSE06. That is also its band gap.", "The transition across r²SCAN+U's least direct gap is weak: its Kane energy 2|p|²/m is 0.10 eV, as a mean over polarisations. Several states lie at each end, and the Kane energy is summed over those at one end. The first transition at that point whose mean Kane energy is 1 eV or more lies 2.15 eV higher.", "Up to 10 eV, the mean ε₂, smoothed, has peaks of 3.8 at 3.8 eV, 6.5 at 7.3 eV and 5.8 at 8.8 eV."]}, "run_times": {"this_property": ["HSE06 single point with band energies (40 atoms, 3×3×3 k-mesh, bands at 3 k-points, spin-polarised): 89 s on 32 vCPUs (AMD EPYC).", "r²SCAN+U single point with independent-particle optics, 2 runs (40 atoms, 108 k-points, spin-polarised): 62 s (1 k-point for the optics, 147 empty bands) and 28 min (192 empty bands) on 16 vCPUs (AMD EPYC).", "Together these used 8.6 vCPU-hours."]}}